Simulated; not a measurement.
{"formula": "La5Pb3", "space_group": "P6_3/mcm", "property": "magnetic ground state among collinear orders", "method": {"name": "r²SCAN", "program": "dft", "known_error": "On metals with no moment on V to Ni or in an f shell in our tests, it told rightly whether a magnet has a net moment or is an antiferromagnet in 4 of 7, gave moments to 7 of 18 that have no magnetic order, and made weak magnets' moments several times too large. Its competing phases and elements may have used one too. Put on one zero, their energies agreed within 0.13 meV per atom in nine of ten, but about one magnetic run in fifty ended in another state."}, "notes": ["The moments are spins alone, and a site's is that within a sphere whose radius is about 0.4 of its atom's shortest bond.", "A label such as La1 counts that element's sites, in the structure's order.", "The values with spin–orbit coupling rest on a further run, with no atom moved and the spins started along c. All the others leave it out.", "The polarisation is averaged over about 0.1 eV.", "r²SCAN can give a metal moments that are too large, or that the real one lacks, and can choose the wrong order."], "caution": "Some of these results are doubtful; see the notes after them.", "structure": {"cell": {"a": 9.717, "c": 6.962}, "sites": [["La", "4d", "1/3", "2/3", 0], ["La", "6g", 0.2611, 0, 0.25], ["Pb", "6g", 0.6175, 0, 0.25]], "relaxed_in": "r²SCAN", "starting_structure": "a calculated one from the Materials Project"}, "values": {"magnetic_order": "ferromagnetic", "kind_of_order_is_decided_in_this_method": true, "net_moment_μB_per_formula_unit": 2.94, "magnetisation_T": 0.12, "site_moments_μB": {"La1": 0.36, "La2": 0.21, "Pb": -0.06}, "spin_polarisation_at_fermi_level_percent": 71, "with_spin_orbit": {"sizes_of_spin_moments_μB": {"La": {"from": 0.21, "to": 0.37}}, "net_spin_moment_μB_per_formula_unit": 2.96}, "without_it_on_the_same_k_points": {"sizes_of_spin_moments_μB": {"La": {"from": 0.21, "to": 0.36}}, "net_spin_moment_μB_per_formula_unit": 2.91}, "list_of_orders": [{"order": "parallel spins", "energy_meV_per_magnetic_atom": 0}, {"order": "weak moments (0.1 μB on La)", "energy_meV_per_magnetic_atom": 25}, {"order": "spins opposed in all of the La1–La1 pairs at 5.61 Å (0.2 μB on only 2/5 of the La)", "energy_meV_per_magnetic_atom": 41}]}, "ground_state": {"method": "r²SCAN", "program": "dft", "energy_above_hull_meV_per_atom": 0}, "notes_on_the_results": {"notes": ["By their coarse meshes of k-points, the list's energies can be several meV off.", "This is the lowest state found from seven collinear starts. The list's distances and energies, per La, are from rougher runs with fewer k-points, on the structure relaxed from parallel spins. With the two compared states relaxed and with the full k-points, the best other state, which has no moments, lies 16.3 meV per La higher. The list leaves out the state without moments, which lies at +44."]}}